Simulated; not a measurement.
{"formula": "Cs3KSe4", "space_group": "Immm", "property": "electric field gradients and quadrupole couplings", "method": {"name": "r²SCAN+rVV10", "program": "dft", "known_error": "In our tests on 74 crystals, 83 quadrupole couplings of various elements lay typically 10% from the measured ones, and within 25% four times in five, though small ones can be far off."}, "notes": ["The gradients are for atoms at rest. Vzz is the tensor's principal value of largest size. A coupling is the size of eQVzz/h, for the isotope's tabulated quadrupole moment Q (Stone, IAEA, INDC(NDS)-0833, 2021). A site's number counts its element's sites in the structure's order."], "caution": "The crystal's structure or ground state is in some doubt; see the notes after the results.", "structure": {"cell": {"a": 5.246, "b": 6.433, "c": 19.702}, "sites": [["Cs", "2a", 0, 0, 0], ["Cs", "4j", 0.5, 0, 0.2962], ["K", "2c", 0.5, 0.5, 0], ["Se", "8l", 0, 0.3143, 0.3766]], "relaxed_in": "r²SCAN+rVV10", "starting_structure": "a calculated one from the Alexandria database"}, "values": {"sites": {"Cs1": {"Vzz_1e21_V_per_m2": 10.4, "asymmetry": 0.1, "isotope": "133Cs", "quadrupole_coupling_size_MHz": 0.867, "highest_NQR_line_MHz": 0.186}, "Cs2": {"Vzz_1e21_V_per_m2": 2.65, "asymmetry": 0.32, "isotope": "133Cs", "quadrupole_coupling_size_MHz": 0.22, "highest_NQR_line_MHz": 0.047}, "K": {"Vzz_1e21_V_per_m2": 4.72, "asymmetry": 0.16, "Vzz_axis": "along a", "isotope": "39K", "quadrupole_coupling_size_MHz": 6.89, "highest_NQR_line_MHz": 3.46}, "Se": {"Vzz_1e21_V_per_m2": 61.4, "asymmetry": 0.0}}}, "ground_state": {"method": "r²SCAN+rVV10", "program": "dft", "energy_above_hull_meV_per_atom": 76, "magnetic_order": "none"}, "notes_on_the_results": {"notes": ["The remaining notes are on the crystal's structure and ground state.", "At its size, the gap in r²SCAN+rVV10 is typically 20 to 40% too narrow, by our tests, and can be under half the real one."]}, "run_times": {"this_property": ["r²SCAN+rVV10 single point with electric field gradients (8 atoms, 144 k-points): 28 s on 4 vCPUs (Intel Xeon)."]}}